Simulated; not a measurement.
{"formula": "Gd6NiCl10", "space_group": "P-1", "property": "Mössbauer parameters", "of": {"nucleus": "155Gd"}, "method": {"name": "r²SCAN+rVV10", "program": "dft", "known_error": "In our tests its isomer shifts missed 17 measured ones by 0.02 mm/s on average, of a range of 0.7."}, "notes": ["The parameters are for atoms at rest. Velocities are for the γ ray of 86.5 keV. The coupling is eQVzz, for the ground level's tabulated quadrupole moment Q of +1270 mb (Stone, IAEA, INDC(NDS)-0833, 2021). A site's number counts its element's sites in the structure's order.", "The isomer shift is against a source in SmPd₃, from the density at the nucleus by a straight line that is fitted to the measured shifts of 17 sites. Thirteen of those sites are in closely related silicides, and none is in an oxide. In our tests on three metals, Vzz was 0.4 to 1.6 times the measured one.", "Spin–orbit coupling is left out, which can move the gradients at and beside Gd. In our tests it moved some heavy elements' by next to nothing, and Bi's in Bi₂Se₃ by over half.", "The gradients are those of the magnetic state, whose order, uneven filling of the orbitals or slight distortion can give a site a gradient or an asymmetry that the structure's symmetry forbids.", "The remaining notes are on the crystal's structure and ground state.", "r²SCAN+rVV10 can choose the wrong magnetic order, or give one to a crystal that really has none."], "caution": "The crystal's structure or ground state is in some doubt; see the notes after the results.", "structure": {"cell": {"a": 7.04, "b": 8.78, "c": 8.751, "alpha": 110.89, "beta": 97.14, "gamma": 107.52}, "sites": [["Gd", "2i", 0.0158, 0.6828, 0.8878], ["Gd", "2i", 0.1325, 0.0458, 0.7484], ["Gd", "2i", 0.3782, 0.1525, 0.1992], ["Ni", "1a", 0, 0, 0], ["Cl", "2i", 0.0949, 0.3699, 0.834], ["Cl", "2i", 0.1922, 0.7276, 0.6318], ["Cl", "2i", 0.2603, 0.0751, 0.4598], ["Cl", "2i", 0.3844, 0.4802, 0.2842], ["Cl", "2i", 0.4445, 0.8248, 0.0764]], "relaxed_in": "r²SCAN+rVV10", "starting_structure": "a guess, made by putting other elements into another crystal's structure, and relaxing or resizing it with learned potentials"}, "values": {"sites": {"Gd1": {"isomer_shift_mm_per_s": 0.51, "quadrupole_coupling_mm_per_s": -5.85, "Vzz_1e21_V_per_m2": -13.3, "asymmetry": 0.46, "Vzz_axis": "along its bonds to Cl and Ni"}, "Gd2": {"isomer_shift_mm_per_s": 0.52, "quadrupole_coupling_mm_per_s": -6.77, "Vzz_1e21_V_per_m2": -15.4, "asymmetry": 0.59, "Vzz_axis": "along its bonds to Cl and Ni"}, "Gd3": {"isomer_shift_mm_per_s": 0.51, "quadrupole_coupling_mm_per_s": -6.68, "Vzz_1e21_V_per_m2": -15.2, "asymmetry": 0.56, "Vzz_axis": "along its bonds to Cl and Ni"}}, "mean_isomer_shift_mm_per_s": 0.52}, "ground_state": {"method": "r²SCAN+rVV10", "program": "dft", "energy_above_hull_meV_per_atom": 5, "magnetic_order": "antiferromagnetic"}, "notes_on_the_results": {"notes": ["No hyperfine field is given, since in our tests at Eu and Gd its contact part was 3 to 8 times the whole measured field.", "The remaining notes are on the crystal's structure and ground state.", "At its size, the gap in r²SCAN+rVV10 is typically 20 to 40% too narrow, by our tests, and can be under half the real one."]}, "run_times": {"this_property": ["r²SCAN+rVV10 single point with electric field gradients (17 atoms, 96 k-points, spin-polarised): 3.0 min on 16 vCPUs (AMD EPYC)."]}}